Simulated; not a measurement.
{"formula": "SrMgSnBr6", "space_group": "P4_2nm", "property": "relaxed structure and formation energy", "method": {"name": "r²SCAN+rVV10", "program": "dft"}, "notes": ["A learned potential took the relaxation's first steps, and DFT finished it. No distortion of lower symmetry was looked for, except any that an order of spins or orbitals brings, so the crystal may be unstable against one.", "The values with spin–orbit coupling rest on a further run, with no atom moved. All the others leave it out.", "The hull is built from a list of measured and predicted phases of these elements, in the same method. Most of those were relaxed by a learned potential and then loosely by DFT, which in a few left the potential's cell as it was.", "A label such as Br1 counts that element's sites, in the structure's order.", "Our list of phases has no other structure of this formula, so none was compared.", "The gap of a halide in r²SCAN+rVV10 is typically 25 to 35% too narrow, by our tests.", "With spin–orbit coupling a gap in r²SCAN+rVV10 is usually too narrow, so it needn't be nearer the real one than the gap without."], "values": {"formation_energy_eV_per_atom": -1.582, "energy_above_hull_meV_per_atom": 73, "cohesive_energy_eV_per_atom": 3.37, "band_gap_eV": 3.46, "gap_is_direct": false, "least_direct_gap_eV": 3.49, "density_g_per_cm3": 3.94, "volume_Å3_per_atom": 33.24, "magnetic_order": "none", "formation_energy_with_spin_orbit_eV_per_atom": -1.576, "band_gap_with_spin_orbit_eV": 3.29, "least_direct_gap_with_spin_orbit_eV": 3.32, "dimensions_of_bonding": 3, "is_polar": true, "nearest_neighbours_Å": {"Mg–Br": 2.67, "Sn–Br": 2.96, "Sr–Br": 3.01}, "neighbours": {"Sr": "6 Br (2 at 3.01 and 4 at 3.02 Å) [SrBr₆ octahedron, angles 75 to 99°]", "Mg": "6 Br (4 at 2.67 and 2 at 2.71 Å) [MgBr₆ octahedron, angles 84 to 94°]", "Sn": "6 Br (4 at 2.96 and 2 at 2.98 Å) [SnBr₆ octahedron, angles 74 to 98°]", "Br1": "1 Mg at 2.67 Å, 1 Sn at 2.96 Å and 1 Sr at 3.01 Å", "Br2": "1 Mg at 2.67 Å, 1 Sn at 2.96 Å and 1 Sr at 3.02 Å", "Br3": "1 Mg at 2.71 Å, 1 Sn at 2.98 Å and 1 Sr at 3.02 Å"}, "lowest_mixture_of_other_formulas": [{"formula": "MgBr2", "space_group": "P-3m1", "share_of_atoms": 0.333, "formation_energy_eV_per_atom": -1.71, "structure_is_from": "the Materials Project"}, {"formula": "SnBr2", "space_group": "Pnma", "share_of_atoms": 0.333, "formation_energy_eV_per_atom": -0.832, "structure_is_from": "the Materials Project"}, {"formula": "SrBr2", "space_group": "P4/n", "share_of_atoms": 0.333, "formation_energy_eV_per_atom": -2.424, "structure_is_from": "the Materials Project"}], "energy_above_that_mixture_meV_per_atom": 73}, "structure": {"cell": {"a": 6.783, "c": 13.003}, "sites": [["Sr", "2a", 0, 0, 0], ["Mg", "2a", 0, 0, 0.3337], ["Sn", "2a", 0, 0, 0.6677], ["Br", "4c", 0.1867, 0.1867, 0.486], ["Br", "4c", 0.1919, 0.1919, 0.1845], ["Br", "4c", 0.2173, 0.2173, 0.8316]], "relaxed_in": "r²SCAN+rVV10", "before_relaxation": {"source": "a calculated one from the Alexandria database", "space_group": "P4_2nm", "cell": {"a": 6.896, "c": 13.179}, "sites": [["Sr", "2a", 0, 0, 0], ["Mg", "2a", 0, 0, 0.3341], ["Sn", "2a", 0, 0, 0.6684], ["Br", "4c", 0.1852, 0.1852, 0.4865], ["Br", "4c", 0.1903, 0.1903, 0.1848], ["Br", "4c", 0.2158, 0.2158, 0.8319]]}}, "notes_on_the_results": {"notes": ["Through its 6 Br, Sr shares edges with 1 Mg and 1 Sn, and corners with 4 Mg and 4 Sn. Through its 6 Br, Mg shares edges with 1 Sr and 1 Sn, and corners with 4 Sr and 4 Sn. Through its 6 Br, Sn shares edges with 1 Sr and 1 Mg, and corners with 4 Sr and 4 Mg.", "The formation energy is relative to fcc Sr (ferromagnetic in r²SCAN+rVV10, unlike the real metal; the moments lower that metal by about 8 meV per Sr atom), hcp Mg, grey Sn and solid Br₂.", "No moments survive from a start with parallel spins.", "The band gap is indirect, from R to a point near k = (0.26, 0.26, 0.37). The least direct gap lies at a point near k = (0.25, 0.25, 0.5). Here k is in the reciprocal axes of the conventional cell."], "on_the_method": {"known_error": "On compounds with a large volume per atom in our tests, it missed measured formation enthalpies by 0.06 eV per atom and volumes by 1.7% on average. Its competing phases and elements may have used any of our builds. Put on one zero, their energies agreed within 0.13 meV per atom in nine of ten, but about one magnetic run in fifty ended in another state."}}, "run_times": {"relaxation_and_ground_state": ["The learned potential PET-MAD, first guess at the structure, which DFT may not use (18 atoms): 10 s on 4 vCPUs (AMD EPYC).", "r²SCAN+rVV10 single point, 3 runs (18 atoms): from 24 s (18 k-points) to 61 s (16 k-points, spin-polarised) on 4 vCPUs (Intel Xeon), summing to 2.4 min.", "r²SCAN+rVV10 relaxation (18 atoms, 16 k-points, 5 steps): 12 s on 16 vCPUs (Intel Xeon).", "r²SCAN+rVV10 single point with band energies, 2 runs (18 atoms, 16 k-points): 20 s (bands at 31 k-points) and 22 s (bands at 29 k-points) on 16 vCPUs (Intel Xeon).", "r²SCAN+rVV10 single point with band energies (18 atoms, 16 k-points, bands at 11 k-points): 54 s on 4 vCPUs (Intel Xeon).", "r²SCAN+rVV10+SOC single point with band energies, 2 runs (18 atoms, 18 k-points): 46 s (bands at 12 k-points) and 90 s (with a search for the band edges over many further k-points) on 16 vCPUs (Intel Xeon).", "Together these used 65 vCPU-minutes."]}}